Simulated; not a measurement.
{"formula": "MgZrIn6", "space_group": "P4/mmm", "property": "orbital make-up of the electronic states", "method": {"name": "r²SCAN, with Löwdin's projections of the states", "program": "our DFT code", "known_error": "In our tests on 61 crystals, our DFT code and VASP agreed within 0.05 eV on a centre and 1 point on a share nine times in ten, but another choice of orbitals often changes a share by 10 to 60% of itself, and typically moves a centre by 0.1 eV, or by 0.3 for an early metal's d and 0.7 for a metal's p."}, "notes": ["Our DFT code projects the states on free atoms' orbitals, made orthogonal by Löwdin's method, and our own script averages over energy, so counts and shares are approximate.", "A shell's centre is the mean energy of the middle 80% of its filled states, over all its element's atoms, and its marks are the means around their 10% and 90% points. Its count includes its share of the bonds, so a formally empty shell has one too.", "Energies are from the Fermi level, and states are counted down to −17 eV. A shell may have gaps between its marks, so its centre is a mean and needn't be a level. Weight in a distant band can pull a mark far out, and the centre too.", "Densities of states are of both spins, and are converged to about 5%, except beside narrow peaks and in dips. Those at the Fermi level are averaged over about 0.1 eV, so beside a steep edge they take in its tail.", "The rest of the states lies in shells that aren't named, such as most elements' outer s, or in no orbital, as between the atoms. Most metals' empty p shells aren't projected on, so their neighbours' counts and shares take in part of that weight.", "These states are calculated without spin–orbit coupling, which would split In 5p."], "structure": {"cell": {"a": 6.469, "c": 4.395}, "sites": [["Mg", "1a", 0, 0, 0], ["Zr", "1c", 0.5, 0.5, 0], ["In", "2f", 0, 0.5, 0], ["In", "4k", 0.2486, 0.2486, 0.5]], "relaxed_in": "r²SCAN", "starting_structure": "a calculated one from the Alexandria database"}, "values": {"filled_shells": {"Zr 4d": {"electrons_per_atom": 3.2, "centre_eV": -1.76, "lower_mark_eV": -5.1, "upper_mark_eV": -0.2}, "In 5s": {"electrons_per_atom": 1.2, "centre_eV": -5.39, "lower_mark_eV": -8.9, "upper_mark_eV": -1.3}, "In 5p": {"electrons_per_atom": 2.1, "centre_eV": -3.49, "lower_mark_eV": -7.8, "upper_mark_eV": -0.7}}, "states_at_the_fermi_level_per_eV_per_atom": 0.43, "mean_states_per_eV_per_atom_in_ranges_from_the_fermi_level": {"−1.5 to 0 eV": 0.48, "−0.3 to 0 eV": 0.55, "0 to 0.3 eV": 0.37, "0 to 1.5 eV": 0.48}, "shares_at_the_fermi_level_percent": {"In 5p": 39, "Zr 4d": 30, "In 5s": 19, "the rest": 11}, "states_at_the_fermi_level_per_eV_per_atom_of_its_element": {"Zr 4d": 1.04, "In 5s": 0.11, "In 5p": 0.23}}, "ground_state": {"method": "r²SCAN", "program": "our DFT code", "energy_above_hull_meV_per_atom": 59, "magnetic_order": "none"}, "notes_on_the_results": {"notes": ["Within 1.5 eV of the Fermi level the density of states, per eV and atom and averaged over about 0.1 eV, is highest (0.69) at +1.35 eV. Within 1.5 eV of the Fermi level it is lowest (0.36) at +0.15 eV."]}, "run_times": {"this_property": ["Our DFT code, r²SCAN single point with density of states (8 atoms, 288 k-points, 1,500-point k-mesh for the density of states): 15 s on 16 vCPUs (AMD EPYC)."]}}